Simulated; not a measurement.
{"material": "CoAl(110) on W₂C(111) (ζ-Fe₂N structure)", "family": "metal films on conducting carbides and nitrides", "design": {"metal": "CoAl(110)", "substrate": "W2C(111)"}, "interface": "CoAl(110) on W₂C(111) (ζ-Fe₂N structure)", "metal_structure": "caesium chloride", "model": "A clean film on a clean face, at 0 K. It is strained to a common cell with at least six of its atoms to a layer, and never to a smaller one or a multiple of that, even where the two lattices match, so it usually meets the face at many different sites. The work of adhesion is the work to part them, or twice the metal's surface energy if that is less. The contact angle follows from it by the Young–Dupré equation.", "method": "r²SCAN+rVV10 with PAW at 450 eV, in the DFT code. The learned potential PET-MAD searched for the face's reconstruction and the film's placing, and DFT relaxed the lowest that it found, with the ceramic's lower half held and the film's outer layers rigid. There is no dipole correction. Each material's crystal and surface energy, and an insulator's band edges, were calculated once beforehand, and aren't among this design's timed runs.", "check_against_measurements": {"summary": "The work of adhesion was compared with published wetting, mostly read at second hand (Samsonov 1980, Xiao 1996, Nicholas 1998, Frage 2002, and others). Nearly all is of liquid drops, whose works were divided by 0.78, the median ratio of the liquids' measured tensions to the calculated surface energies. Only six pairs on these crystals were scored, too few for a verdict. Changes between Ag, Cu, Co and Ni on TiN were 0.89 J/m² off, against 1.68 for predicting none. The one change of substrate was 2.7 J/m² off, against a single doubtful angle for Co on ZrN, so the least change is supported only for a change of metal. On TiN and TiC, Ag, Cu, Co and Sn came out 0.5 to 1.2 J/m² too high. Pairs that reacted in the laboratory or were disputed were left out, though some are allowed here, such as Co on TiC. The angle was not scored, and the height is unchecked. Those six are all on the rock salt structure. Two that were found later, Cu on Mo₂C and Ag on Ti₂SnC, were missed by 0.1 and 0.2 J/m². The second was calculated to wet fully, so its value is just twice silver's surface energy. The other structures are unchecked, as are films of Sb, Bi and compounds.", "properties": {"work of adhesion": {"bar": "missed, with an error in a change of 1.30 J/m² where at most 0.45 was allowed, on 4 independent changes where 8 were needed", "least_change_taken_as_resolved": "1.5 J/m²"}}}, "warnings": ["The film is perfectly ordered, and none of its elements is let gather at a face. Its contact angle is only formal."], "caution": "Some of these results are doubtful; see the notes after them.", "work_of_adhesion_J_per_m2": 3.48, "work_to_part_J_per_m2": 3.48, "work_to_part_before_sides_relax_J_per_m2": 4.45, "work_to_part_by_PET_MAD_J_per_m2": 2.96, "given_back_as_sides_relax_J_per_m2": {"film": 0.63, "ceramic": 0.34}, "contact_angle_degrees": 73, "metal_surface_energy_J_per_m2": 2.67, "ceramic_surface_energy_mean_of_both_faces_J_per_m2": 3.06, "first_layer_above_highest_ceramic_atom_angstrom": 1.76, "first_layer_to_nearest_ceramic_atom": {"Al–W": {"least_angstrom": 2.55, "mean_angstrom": 2.83, "film_atoms": 9, "film_atoms_near_the_least": 5, "near_means_within_angstrom": 0.35}, "Al–C": {"least_angstrom": 2.31, "mean_angstrom": 3.07, "film_atoms": 9, "film_atoms_near_the_least": 2, "near_means_within_angstrom": 0.35}, "Co–W": {"least_angstrom": 2.24, "mean_angstrom": 2.57, "film_atoms": 9, "film_atoms_near_the_least": 5, "near_means_within_angstrom": 0.35}, "Co–C": {"least_angstrom": 1.87, "mean_angstrom": 2.97, "film_atoms": 9, "film_atoms_near_the_least": 1, "near_means_within_angstrom": 0.35}}, "in_the_top_angstrom_of_a_cell_of_the_bare_face": "3 W and 3 C", "area_angstrom2": 98.1, "film_principal_strains": [0.0243, -0.052], "angle_as_laid_between_film_shortest_in_plane_bond_and_face_shortest_repeat_degrees": 18.7, "k_mesh": [4, 2, 1], "crystals": ["W₂C is indexed in Pbcn, with a = 4.710 Å, b = 6.064 Å, c = 5.195 Å, as DFT relaxed it. It started from the Materials Project's entry mp-2034, which PET-MAD relaxed first.", "CoAl is indexed in Pm-3m, with a = 2.818 Å, as DFT relaxed it. It started from the Materials Project's entry mp-284, which PET-MAD relaxed first."], "structure_relaxed_by_PET_MAD": {"cell_angstrom": [[7.013, 0.0, 0.0], [0.685, 13.993, 0.0], [0.0, 0.0, 27.001]], "elements": ["W", "W", "W", "W", "C", "C", "C", "C", "W", "W", "W", "W", "C", "C", "C", "C", "W", "W", "W", "W", "W", "W", "W", "W", "W", "W", "W", "W", "C", "C", "C", "C", "W", "W", "W", "W", "C", "C", "C", "C", "W", "W", "W", "W", "W", "W", "W", "W", "W", "W", "W", "W", "C", "C", "C", "C", "W", "W", "W", "W", "C", "C", "C", "C", "W", "W", "W", "W", "W", "W", "W", "W", "Al", "Al", "Al", "Al", "Al", "Al", "Al", "Al", "Al", "Co", "Co", "Co", "Co", "Co", "Co", "Co", "Co", "Co", "Al", "Al", "Al", "Al", "Al", "Al", "Al", "Al", "Al", "Co", "Co", "Co", "Co", "Co", "Co", "Co", "Co", "Co", "Al", "Al", "Al", "Al", "Al", "Al", "Al", "Al", "Al", "Co", "Co", "Co", "Co", "Co", "Co", "Co", "Co", "Co", "Al", "Al", "Al", "Al", "Al", "Al", "Al", "Al", "Al", "Co", "Co", "Co", "Co", "Co", "Co", "Co", "Co", "Co"], "positions_angstrom": [[0.336, 6.706, 5.623], [4.184, 13.702, 5.623], [2.642, 4.711, 5.773], [6.491, 11.707, 5.773], [2.204, 1.266, 5.622], [6.052, 8.263, 5.622], [0.563, 4.571, 5.5], [4.412, 11.567, 5.5], [5.583, 4.457, 6.158], [2.419, 11.454, 6.158], [0.819, 2.601, 6.373], [4.668, 9.598, 6.373], [4.114, 6.001, 6.308], [0.95, 12.998, 6.308], [5.733, 2.38, 6.342], [2.569, 9.376, 6.342], [3.662, 2.369, 6.717], [0.498, 9.366, 6.717], [5.795, 0.372, 6.924], [2.631, 7.369, 6.924], [1.677, 0.063, 7.44], [5.526, 7.06, 7.44], [0.806, 5.139, 7.73], [4.655, 12.136, 7.73], [3.631, 4.931, 8.267], [7.48, 11.927, 8.267], [5.86, 3.022, 8.517], [2.696, 10.019, 8.517], [3.779, 2.855, 8.732], [0.615, 9.852, 8.732], [2.195, 6.405, 8.719], [6.044, 13.402, 8.719], [1.697, 2.727, 8.983], [5.546, 9.723, 8.983], [3.946, 0.824, 9.302], [0.782, 7.821, 9.302], [0.277, 4.201, 9.532], [4.126, 11.198, 9.532], [1.859, 0.703, 9.532], [5.708, 7.7, 9.532], [6.794, 0.558, 9.733], [3.623, 7.558, 9.71], [5.811, 5.639, 10.02], [2.652, 12.632, 10.06], [1.729, 5.33, 10.537], [5.608, 12.315, 10.511], [3.946, 3.54, 10.736], [0.763, 10.539, 10.748], [6.8, 3.221, 11.299], [3.601, 10.167, 11.252], [2.092, 1.264, 11.556], [5.888, 8.28, 11.577], [6.96, 1.099, 11.697], [3.76, 8.065, 11.677], [7.033, 3.846, 13.594], [3.781, 10.744, 13.367], [4.856, 0.937, 11.956], [1.648, 7.975, 11.977], [3.965, 5.995, 12.192], [0.784, 13.035, 12.325], [3.507, 2.394, 12.556], [7.281, 9.41, 12.593], [1.848, 5.948, 12.583], [5.709, 12.958, 12.589], [6.76, 5.8, 12.762], [3.652, 12.732, 12.677], [2.094, 3.863, 13.032], [5.855, 10.898, 13.015], [4.959, 3.602, 13.399], [1.68, 10.658, 13.425], [7.306, 1.734, 13.6], [3.966, 8.679, 13.621], [11.303, 5.958, 15.071], [6.698, 7.463, 15.241], [11.572, 10.582, 15.5], [9.055, 8.848, 15.506], [6.987, 12.163, 15.274], [11.771, 15.266, 15.232], [9.363, 13.672, 15.077], [7.05, 16.836, 15.692], [8.869, 4.448, 15.618], [6.546, 5.11, 15.332], [8.952, 6.549, 14.362], [6.861, 9.823, 15.515], [11.449, 8.235, 15.791], [9.265, 11.334, 15.674], [7.096, 14.488, 15.544], [11.646, 12.925, 15.52], [9.441, 16.049, 15.573], [11.765, 17.602, 15.626], [5.354, 4.414, 17.508], [7.756, 5.959, 17.446], [5.656, 9.063, 17.562], [10.145, 7.431, 17.534], [8.011, 10.588, 17.52], [5.836, 13.702, 17.478], [10.466, 12.163, 17.525], [8.254, 15.239, 17.52], [10.638, 16.793, 17.558], [5.488, 6.704, 17.474], [7.883, 8.265, 17.538], [5.739, 11.384, 17.51], [10.32, 9.79, 17.537], [8.148, 12.917, 17.473], [5.913, 16.031, 17.555], [10.55, 14.48, 17.47], [8.345, 17.616, 17.545], [10.077, 5.14, 17.557], [11.29, 5.927, 19.508], [6.691, 7.482, 19.508], [11.519, 10.592, 19.508], [9.105, 9.037, 19.508], [6.92, 12.146, 19.508], [11.747, 15.256, 19.508], [9.333, 13.701, 19.508], [7.148, 16.811, 19.508], [8.877, 4.372, 19.508], [6.577, 5.15, 19.508], [8.991, 6.704, 19.508], [6.806, 9.814, 19.508], [11.404, 8.259, 19.508], [9.219, 11.369, 19.508], [7.034, 14.479, 19.508], [11.633, 12.924, 19.508], [9.448, 16.034, 19.508], [11.861, 17.588, 19.508], [5.37, 4.372, 21.501], [7.784, 5.927, 21.501], [5.599, 9.037, 21.501], [10.198, 7.482, 21.501], [8.012, 10.592, 21.501], [5.827, 13.701, 21.501], [10.426, 12.146, 21.501], [8.241, 15.256, 21.501], [10.654, 16.811, 21.501], [5.485, 6.704, 21.501], [7.898, 8.259, 21.501], [5.713, 11.369, 21.501], [10.312, 9.814, 21.501], [8.126, 12.924, 21.501], [5.941, 16.034, 21.501], [10.54, 14.479, 21.501], [8.355, 17.588, 21.501], [10.084, 5.15, 21.501]]}, "structure_relaxed_by_DFT": {"cell_angstrom": [[7.013, 0.0, 0.0], [0.685, 13.993, 0.0], [0.0, 0.0, 27.001]], "elements": ["W", "W", "W", "W", "C", "C", "C", "C", "W", "W", "W", "W", "C", "C", "C", "C", "W", "W", "W", "W", "W", "W", "W", "W", "W", "W", "W", "W", "C", "C", "C", "C", "W", "W", "W", "W", "C", "C", "C", "C", "W", "W", "W", "W", "W", "W", "W", "W", "W", "W", "W", "W", "C", "C", "C", "C", "W", "W", "W", "W", "C", "C", "C", "C", "W", "W", "W", "W", "W", "W", "W", "W", "Al", "Al", "Al", "Al", "Al", "Al", "Al", "Al", "Al", "Co", "Co", "Co", "Co", "Co", "Co", "Co", "Co", "Co", "Al", "Al", "Al", "Al", "Al", "Al", "Al", "Al", "Al", "Co", "Co", "Co", "Co", "Co", "Co", "Co", "Co", "Co", "Al", "Al", "Al", "Al", "Al", "Al", "Al", "Al", "Al", "Co", "Co", "Co", "Co", "Co", "Co", "Co", "Co", "Co", "Al", "Al", "Al", "Al", "Al", "Al", "Al", "Al", "Al", "Co", "Co", "Co", "Co", "Co", "Co", "Co", "Co", "Co"], "positions_angstrom": [[0.336, 6.706, 5.623], [4.184, 13.702, 5.623], [2.642, 4.711, 5.773], [6.491, 11.707, 5.773], [2.204, 1.266, 5.622], [6.052, 8.263, 5.622], [0.563, 4.571, 5.5], [4.412, 11.567, 5.5], [5.583, 4.457, 6.158], [2.419, 11.454, 6.158], [0.819, 2.601, 6.373], [4.668, 9.598, 6.373], [4.114, 6.001, 6.308], [0.95, 12.998, 6.308], [5.733, 2.38, 6.342], [2.569, 9.376, 6.342], [3.662, 2.369, 6.717], [0.498, 9.366, 6.717], [5.795, 0.372, 6.924], [2.631, 7.369, 6.924], [1.677, 0.063, 7.44], [5.526, 7.06, 7.44], [0.806, 5.139, 7.73], [4.655, 12.136, 7.73], [3.631, 4.931, 8.267], [7.48, 11.927, 8.267], [5.86, 3.022, 8.517], [2.696, 10.019, 8.517], [3.779, 2.855, 8.732], [0.615, 9.852, 8.732], [2.195, 6.405, 8.719], [6.044, 13.402, 8.719], [1.697, 2.727, 8.983], [5.546, 9.723, 8.983], [3.946, 0.824, 9.302], [0.782, 7.821, 9.302], [0.277, 4.201, 9.532], [4.126, 11.198, 9.532], [1.859, 0.703, 9.532], [5.708, 7.7, 9.532], [6.792, 0.576, 9.727], [3.628, 7.576, 9.702], [5.826, 5.637, 10.055], [2.662, 12.629, 10.063], [1.736, 5.342, 10.507], [5.618, 12.307, 10.489], [3.942, 3.552, 10.729], [0.782, 10.554, 10.744], [6.81, 3.208, 11.282], [3.623, 10.156, 11.234], [2.054, 1.262, 11.565], [5.87, 8.281, 11.579], [6.944, 1.096, 11.686], [3.751, 8.08, 11.663], [6.987, 3.864, 13.54], [3.78, 10.738, 13.305], [4.832, 0.974, 11.944], [1.646, 8.016, 11.975], [3.924, 6.026, 12.201], [0.767, 13.033, 12.311], [3.474, 2.417, 12.555], [7.275, 9.438, 12.588], [1.826, 5.977, 12.557], [5.675, 12.988, 12.554], [6.738, 5.821, 12.758], [3.62, 12.732, 12.627], [2.05, 3.886, 13.001], [5.858, 10.921, 13.005], [4.907, 3.634, 13.399], [1.686, 10.672, 13.443], [7.242, 1.77, 13.603], [3.968, 8.693, 13.628], [11.263, 6.036, 15.11], [6.686, 7.524, 15.251], [11.537, 10.647, 15.491], [9.053, 8.867, 15.514], [6.973, 12.225, 15.273], [11.784, 15.321, 15.255], [9.364, 13.704, 15.069], [7.054, 16.906, 15.706], [8.865, 4.517, 15.6], [6.54, 5.172, 15.278], [8.876, 6.585, 14.32], [6.854, 9.88, 15.487], [11.471, 8.319, 15.776], [9.197, 11.35, 15.671], [7.108, 14.56, 15.513], [11.65, 12.975, 15.465], [9.44, 16.119, 15.524], [11.756, 17.649, 15.585], [5.338, 4.472, 17.493], [7.752, 6.015, 17.426], [5.655, 9.125, 17.556], [10.151, 7.484, 17.519], [7.984, 10.638, 17.521], [5.83, 13.756, 17.454], [10.452, 12.218, 17.49], [8.259, 15.296, 17.504], [10.629, 16.852, 17.542], [5.486, 6.762, 17.471], [7.873, 8.316, 17.527], [5.721, 11.444, 17.496], [10.306, 9.844, 17.536], [8.139, 12.974, 17.469], [5.906, 16.084, 17.544], [10.547, 14.534, 17.442], [8.339, 17.672, 17.532], [10.069, 5.193, 17.54], [11.284, 5.98, 19.505], [6.685, 7.535, 19.505], [11.512, 10.645, 19.505], [9.098, 9.09, 19.505], [6.913, 12.2, 19.505], [11.74, 15.309, 19.505], [9.327, 13.754, 19.505], [7.141, 16.864, 19.505], [8.87, 4.426, 19.505], [6.57, 5.203, 19.505], [8.984, 6.758, 19.505], [6.799, 9.868, 19.505], [11.398, 8.313, 19.505], [9.212, 11.422, 19.505], [7.027, 14.532, 19.505], [11.626, 12.977, 19.505], [9.441, 16.087, 19.505], [11.854, 17.642, 19.505], [5.364, 4.426, 21.497], [7.777, 5.98, 21.497], [5.592, 9.09, 21.497], [10.191, 7.535, 21.497], [8.006, 10.645, 21.497], [5.82, 13.754, 21.497], [10.419, 12.2, 21.497], [8.234, 15.309, 21.497], [10.648, 16.864, 21.497], [5.478, 6.758, 21.497], [7.892, 8.313, 21.497], [5.706, 11.422, 21.497], [10.305, 9.868, 21.497], [8.12, 12.977, 21.497], [5.934, 16.087, 21.497], [10.533, 14.532, 21.497], [8.348, 17.642, 21.497], [10.077, 5.203, 21.497]]}, "notes_on_the_results": {"warnings": ["The first layer has been pulled out of shape. For 1 of its 9 Co, the nearest atom of the film's other layers is 3.35 Å away, against 2.46 Å as it was laid. Parting the film just behind that layer wasn't calculated."]}, "run_times": ["search of a film's placings with PET-MAD (144 atoms): 215 s on 16 vCPUs (AMD EPYC).", "r²SCAN+rVV10 relaxation of a slab, 5 runs (72 to 144 atoms): 74 to 602 s each on 16 vCPUs (AMD EPYC, Intel Xeon)."]}